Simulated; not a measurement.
{"formula": "Zr10Ga3Sb3", "space_group": "P-62m", "property": "electric field gradients and quadrupole couplings", "method": {"name": "r²SCAN", "program": "dft", "known_error": "In our tests on 74 crystals, 83 quadrupole couplings of various elements lay typically 10% from the measured ones, and within 25% four times in five, though small ones can be far off."}, "notes": ["The gradients are for atoms at rest. Vzz is the tensor's principal value of largest size. A coupling is the size of eQVzz/h, for the isotope's tabulated quadrupole moment Q (Stone, IAEA, INDC(NDS)-0833, 2021). A site's number counts its element's sites in the structure's order.", "Spin–orbit coupling is left out, which can move the gradients at and beside Sb. In our tests it moved some heavy elements' by next to nothing, and Bi's in Bi₂Se₃ by over half."], "caution": "Some of these results are doubtful; see the notes after them.", "structure": {"cell": {"a": 8.319, "c": 5.71}, "sites": [["Zr", "3f", 0.2524, 0, 0], ["Zr", "3g", 0.7531, 0, 0.5], ["Zr", "4h", "1/3", "2/3", 0.2426], ["Ga", "3f", 0.6134, 0, 0], ["Sb", "3g", 0.3944, 0, 0.5]], "relaxed_in": "r²SCAN", "starting_structure": "a calculated one from the Materials Project"}, "values": {"sites": {"Zr1": {"Vzz_1e21_V_per_m2": -8.7, "asymmetry": 0.15, "isotope": "91Zr", "quadrupole_coupling_size_MHz": 37.0, "highest_NQR_line_MHz": 11.1}, "Zr2": {"Vzz_1e21_V_per_m2": 3.79, "asymmetry": 0.73, "isotope": "91Zr", "quadrupole_coupling_size_MHz": 16.1, "highest_NQR_line_MHz": 4.47}, "Zr3": {"Vzz_1e21_V_per_m2": 1.88, "asymmetry": 0.0, "isotope": "91Zr", "quadrupole_coupling_size_MHz": 7.99, "highest_NQR_line_MHz": 2.4}, "Ga": {"Vzz_1e21_V_per_m2": 6.1, "asymmetry": 0.73, "isotope": "69Ga", "quadrupole_coupling_size_MHz": 25.2, "highest_NQR_line_MHz": 13.7}, "Sb": {"Vzz_1e21_V_per_m2": 10.0, "asymmetry": 0.87, "Vzz_axis": "along c", "isotope": "121Sb", "quadrupole_coupling_size_MHz": 132, "highest_NQR_line_MHz": 35.5}}}, "ground_state": {"method": "r²SCAN", "program": "dft", "energy_above_hull_meV_per_atom": 23, "magnetic_order": "none"}, "notes_on_the_results": {"notes": ["By Löwdin's projections, Sb's p orbital along the axis of Vzz holds 1.17 electrons, and the two across it 1.24 each on average. These counts move charge from anions to cations, so they compare only between sites with like neighbours, and to about 0.03 electron. In our tests an imbalance of under 0.2 electron followed the gradient poorly.", "At Zr1, Zr2, Zr3 and Ga, a coarser mesh of k-points may change the gradient by up to a quarter, or by 0.04 × 10²¹ V/m² where it is small.", "Where the asymmetry is near 1, Vzz's sign and axis say little."]}, "run_times": {"this_property": ["r²SCAN single point with electric field gradients (16 atoms, 704 k-points): 27 s on 16 vCPUs (AMD EPYC).", "r²SCAN single point with electric field gradients (16 atoms, 324 k-points): 59 s on 4 vCPUs (AMD EPYC).", "r²SCAN single point (16 atoms, 324 k-points): 60 s on 4 vCPUs (AMD EPYC).", "Together these used 15 vCPU-minutes."]}}